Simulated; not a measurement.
{"formula": "K2AmCl8", "space_group": "C2/m", "property": "band gap", "method": {"name": "HSE06, without phonons or spin–orbit coupling", "program": "our DFT code", "known_error": "We have no test on such magnets, and in our tests on four magnetic dioxides of actinides HSE06 missed the measured gap by 0.3 eV on average."}, "notes": ["The least direct gap is taken within one spin.", "With americium this gap may depend on the code: in our one test, of its diiodide, VASP's was 0.4 eV narrower than our DFT code's.", "Spin–orbit coupling, which is left out, splits a partly filled f shell, and may change this gap markedly.", "Coordinates of k are in the reciprocal axes of the conventional cell.", "The remaining notes are on the crystal's structure and ground state.", "Nearly all the compounds of Am from which the hull is built are copies of like elements' compounds, so a missing competing phase is likelier than usual.", "A partly filled 5f shell has several states in r²SCAN, and a calculation can end in one that is up to 0.1 eV per atom above the lowest, with another gap and another ranking of the magnetic orders. In our tests against measurement, r²SCAN bound trivalent americium too weakly, by about 0.8 eV for each Am atom, and tetravalent by 0.4. So it can make americium divalent where it really isn't.", "r²SCAN puts the filled 5f levels of americium too high and the empty ones too low, so the real gap may be much wider than r²SCAN's, as it was by 1.5 to 2 eV in our tests of three dioxides.", "r²SCAN+rVV10 can choose the wrong magnetic order, or give one to a crystal that really has none."], "caution": "The crystal's structure or ground state is in some doubt; see the notes after the results.", "structure": {"cell": {"a": 10.674, "b": 8.844, "c": 7.969, "beta": 113.09}, "sites": [["K", "4i", 0.2489, 0, 0.6185], ["Am", "2a", 0, 0, 0], ["Cl", "4i", 0.2412, 0, 0.998], ["Cl", "4i", 0.4254, 0, 0.3706], ["Cl", "8j", 0.0818, 0.1936, 0.2701]], "relaxed_in": "r²SCAN+rVV10", "starting_structure": "a guess, made by putting other elements into another crystal's structure, with its cell estimated from like compounds, by learned potentials and a fit to DFT's volumes"}, "values": {"band_gap_eV": 1.81, "gap_type": "indirect, but nearly direct", "valence_top_at": "zone-boundary point k = (0, 0, 0.5)", "conduction_bottom_at": "zone-boundary point k = (0.5, 0.5, 0)", "least_direct_gap_eV": 1.84, "least_direct_gap_at": "zone-boundary point k = (0, 0, 0.5)", "band_gap_with_spin_orbit_eV": null}, "ground_state": {"method": "r²SCAN+rVV10", "program": "our DFT code", "energy_above_hull_meV_per_atom": 72, "band_gap_eV": 0.79, "band_gap_with_spin_orbit_eV": 0.71, "magnetic_order": "ferromagnetic", "kind_of_order_is_decided_in_this_method": false}, "notes_on_the_results": {"notes": ["Both edges belong to the majority spin.", "HSE06 with spin–orbit coupling isn't set up here for magnets. The change that the coupling makes in r²SCAN+rVV10 would leave a gap of 1.73 eV, but what it does to this partly filled shell there needn't hold in HSE06.", "The remaining notes are on the crystal's structure and ground state.", "The ground state's moments on americium are the spins alone, without the orbital moments that spin–orbit coupling brings. The real moments on americium, and their order, may be quite different, or they may vanish.", "The magnetic order is undecided, since the lowest states are too close to rank with confidence."]}, "run_times": {"this_property": ["Our DFT code, HSE06 single point with band energies, 2 runs (11 atoms, 3×3×3 k-mesh, bands at 6 k-points, spin-polarised): 3.8 to 9.0 min each on 16 vCPUs (Intel Xeon).", "Our DFT code, PBEsol+U single point, 2 runs (11 atoms, 9 k-points, spin-polarised): 12 to 19 s each on 4 vCPUs.", "Our DFT code, PBEsol+U search for the lowest filling of the orbitals (11 atoms, 9 k-points, spin-polarised, light settings): 3.4 min on 4 vCPUs (Intel Xeon).", "Together these used 3.7 vCPU-hours."]}}